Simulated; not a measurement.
{"formula": "BaNiRhGe2", "space_group": "I-4m2", "property": "optical response and colour of a metal", "method": {"name": "r²SCAN", "program": "dft", "known_error": "In our tests on 21 metals, its reflectance near 633 nm missed the measured one by 4 percentage points in the median, but by 19 to 28 in copper, TiN and AuAl₂, and in an earlier test by 38 in VN."}, "notes": ["The spectrum is that of independent particles, without local fields or spin–orbit coupling. The free electrons' damping isn't calculated, but taken as 0.1 eV. The transitions between bands are smeared by 0.1 eV, and their lifetimes, which would smooth peaks and dips, are left out.", "A reflectance is a flat surface's at normal incidence, and the colour is that of its mirror reflection in daylight. They and ε are means over polarisations. The film is free-standing and has that mean ε, and the sunlight is AM1.5G. The sphere is far smaller than the wavelength, and a value for a range is a mean over photon energy. The dip is the lowest clear local minimum from 390 to 750 nm, and its place is only rough.", "These are the figures of the magnetic order that is given, and can change much with that order. The plasma energy and colour can be far off if the moments are false.", "The lowest plasmon is taken as the first energy at which ε₁ rises through zero with an ε₂ under 2, or under 5 if that zero is sharp. The strongest peak of energy loss can lie far higher. Over 8 eV ε₁ often grazes zero, so the plasmon can be many eV wide, and another zero could have counted. Its energy hasn't been tested against measurement."], "caution": "The crystal's structure or ground state is in some doubt; see the notes after the results.", "values": {"unscreened_plasma_energy_of_free_electrons_eV": 3.49, "least_unscreened_plasma_energy_over_polarisations_eV": 2.25, "polarisation_of_plasmon_and_onset": "across c", "lowest_plasmon_eV": 12.42, "interband_onset_eV": null, "reflectance_percent": {"450 nm": 41, "550 nm": 43, "633 nm": 55, "650 nm": 57}, "permittivity_at_633_nm": {"ε1": -3.3, "ε2": 12}, "dip_in_reflectance": {"wavelength_nm": 500, "reflectance_percent": 38}, "interband_ε2": {"0.5 eV": 48, "0.75 eV": 29, "1 eV": 20, "1.25 eV": 18, "1.5 eV": 22, "2 eV": 12, "3 eV": 10, "5 eV": 6.6}, "plasmonic_quality_−ε1/ε2_at_633_nm": 0.27, "colour_CIELAB": {"L*": 72, "a*": 9, "b*": 5, "C*": 10}, "sunlight_absorbed_by_an_opaque_piece_percent": 47, "daylight_through_a_10_nm_film_percent": 39, "width_of_hyperbolic_range_eV": 0.0, "absorption_of_a_small_sphere_in_water_um2_per_um3": {"400 to 700 nm": 21, "700 to 1350 nm": 6.8}, "mean_interband_ε2_from_800_to_2500_nm": 25}, "structure": {"cell": {"a": 4.029, "c": 12.899}, "sites": [["Ba", "2a", 0, 0, 0], ["Ni", "2c", 0, 0.5, 0.25], ["Rh", "2d", 0, 0.5, 0.75], ["Ge", "4e", 0, 0, 0.35]], "relaxed_in": "r²SCAN", "starting_structure": "a calculated one from the Alexandria database"}, "ground_state": {"method": "r²SCAN", "program": "dft", "energy_above_hull_meV_per_atom": 60, "magnetic_order": "ferromagnetic", "kind_of_order_is_decided_in_this_method": false}, "notes_on_the_results": {"notes": ["The free electrons' plasma energy is 3.49 eV (4.0 across c and 2.3 along c). The plasmon is given for light polarised across c, where the crystal conducts best. That polarisation's ε₁ first rises through zero at 1.24 eV, but with an ε₂ of 18 that is too damped to count as a plasmon. The lowest zero that is sharp, or has little loss, is the plasmon at 12.42 eV.", "Up to 8 eV, the mean ε₂ of the transitions between bands has a local peak of 5.0 at 7.2 eV. For light polarised across c, the ε₂ of the transitions between bands is already over 1 at 0.3 eV, the lowest energy that is looked at, so no onset is given. A clear window, in which it stays under 1 just above the plasmon, is looked for only where the plasmon lies under 5 eV.", "At 633 nm, depending on the polarisation, it reflects 52% across c and 60% along c, a contrast of 9 points by the unrounded values.", "Between 0.5 and 5 eV, a small sphere of it in water absorbs with its most prominent peak at 2.12 eV, where its cross-section for each volume is 25 μm² per μm³ and ε is −2.2 + 4.9i for the polarisation that absorbs most. By 5 eV that cross-section has risen further, to 71. The sphere's plasmon needs ε₁ near −3.5 and a small ε₂.", "From 2.75 eV to 4.98 eV, ε₁ is negative for one polarisation and positive for another, and that is the widest of several such stretches. But to count as hyperbolic it has to be larger in size than ε₂ in both, and no such range is 0.05 eV wide. Within that stretch it comes nearest at 3.64 eV, where ε is −2.6 + 7.4i across c and 3.5 + 8.3i along c.", "The remaining notes are on the crystal's structure and ground state.", "The magnetic order is undecided, since the lowest states are too close to rank with confidence. DFT often gives a metal weak moments that the real one lacks, so this one's may not be real."]}, "run_times": {"this_property": ["r²SCAN single point with independent-particle optics (5 atoms, 864 k-points, 85 bands, k·p interpolation between the k-points, spin-polarised): 2.6 min on 4 vCPUs (AMD EPYC)."]}}